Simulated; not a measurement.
{"formula": "K2EuTa5O15", "space_group": "Pbam", "property": "refractive index and optical absorption", "method": {"name": "r²SCAN by independent particles, moved to HSE06's gap, without excitons, local fields, phonons or spin–orbit coupling", "program": "dft", "known_error": "We have no test on magnets, and in our tests on 54 other crystals with direct gaps over 1.2 eV, it missed the refractive index measured below the gap by 3% on average."}, "notes": ["Spin–orbit coupling, which is left out, splits a partly filled f shell, and may change the gap and this spectrum markedly.", "The onsets share the error of HSE06's gap. We have no test on trivalent europium, whose empty 4f level may set the gap, and in our tests on three chalcogenides of divalent europium, whose gaps start from 4f levels, HSE06 was 1 to 1.5 eV narrower than the measured gap.", "Coordinates of k are in the reciprocal axes of the conventional cell.", "The remaining notes are on the crystal's structure and ground state.", "r²SCAN puts Eu's filled 4f levels too high, which narrows the gap of a compound of divalent Eu or closes it, and its volume can be 5% too small. It also binds trivalent Eu too weakly, by about 0.6 eV for each Eu atom beyond its usual error, in our test against measurement.", "Beside the open 4f shell of trivalent Ce, Eu or Yb, the gap in r²SCAN usually opens at the 4f levels, and was 4 to 8 times too narrow in our tests on five oxides.", "r²SCAN can choose the wrong magnetic order, or give one to a crystal that really has none."], "caution": "Some of these results are doubtful; see the notes after them.", "values": {"refractive_index_at_long_wavelengths": 2.04, "electronic_permittivity": 4.18, "refractive_index_at_589_nm": 2.12, "refractive_index_at_589_nm_by_polarisation": {"along a": 2.14, "along b": 2.09, "along c": 2.14}, "birefringence_at_long_wavelengths": 0.036, "birefringence_at_589_nm": 0.055, "abbe_number": null, "onset_of_direct_absorption_at_1_per_μm_eV": 2.48, "onset_above_band_gap_eV": 0.18, "onset_of_direct_absorption_at_10_per_μm_eV": 5.91, "direct_absorption_at_589_nm_per_μm": 0, "efficiency_of_an_ideal_solar_cell_0.5_μm_thick_by_direct_absorption_percent": 11.6}, "structure": {"cell": {"a": 12.507, "b": 12.631, "c": 3.907}, "sites": [["K", "4g", 0.1651, 0.3258, 0], ["Eu", "2a", 0, 0, 0], ["Ta", "2d", 0, 0.5, 0.5], ["Ta", "4h", 0.074, 0.788, 0.5], ["Ta", "4h", 0.2139, 0.0785, 0.5], ["O", "2c", 0, 0.5, 0], ["O", "4g", 0.0809, 0.8112, 0], ["O", "4g", 0.1921, 0.0729, 0], ["O", "4h", 0.0021, 0.6557, 0.5], ["O", "4h", 0.0686, 0.1479, 0.5], ["O", "4h", 0.1168, 0.947, 0.5], ["O", "4h", 0.1594, 0.4948, 0.5], ["O", "4h", 0.2153, 0.7161, 0.5]], "relaxed_in": "r²SCAN", "starting_structure": "a measured one from the Crystallography Open Database"}, "ground_state": {"method": "r²SCAN", "program": "dft", "energy_above_hull_meV_per_atom": 0, "magnetic_order": "ferromagnetic", "kind_of_order_is_decided_in_this_method": false}, "notes_on_the_results": {"notes": ["Every transition is moved up by 1.93 eV, which makes the least direct gap 2.37 eV, as in HSE06. The band gap in HSE06 is 2.30 eV, and without phonons nothing is absorbed between the two.", "The transition across r²SCAN's least direct gap, at a point near k = (0.5, 0.5, 0.27), is forbidden or nearly so: its Kane energy 2|p|²/m is under 0.01 eV. No transition at that point up to 3.0 eV higher has a mean Kane energy of 1 eV.", "Some polarisation reaches 1 per μm at 2.39 eV, and at 2.73 eV all of them do, a spread of 0.34 eV. By axis, it is first reached at 2.39 eV along a, 2.55 eV along b and 2.73 eV along c. In between, the strongest absorption falls back to 1.8 per μm, at 2.64 eV.", "Up to 9 eV, the mean ε₂, smoothed by 0.1 eV, has peaks of 0.92 at 3.3 eV and 6.8 at 7.8 eV.", "The mean index rises by 0.0974 from 656 to 486 nm, for an Abbe number of 11.5, which doesn't count, since the crystal absorbs at or near those wavelengths.", "Sunlight (AM1.5G) offers 9.0 mA/cm² above the band gap of 2.30 eV, of which a film 500 nm thick on a mirror, with no reflection at its front, absorbs 6.3 by direct transitions. With only the radiative loss of a perfect absorber with that gap, a film's efficiency would be 11.6%. That is as uncertain as the absorption near the edge.", "The shift exceeds the gap that it corrects, so the strength of the absorption near the edge is uncertain. Where that absorption is strong, the index is uncertain too, even at long wavelengths. In a magnet one shift for all transitions is crude, and those within an ion's own shell, which colour many such crystals, are missing. r²SCAN misplaces the f levels of Eu, so the transitions from or to them are unreliable.", "The remaining notes are on the crystal's structure and ground state.", "The crystal's relaxation began in space group P4/mbm with 46 atoms in the primitive cell, and didn't keep that symmetry.", "Its Eu has a moment of about 6 μB, which marks it as trivalent, or nearly so. The real trivalent ion has no moment in its ground state, since its orbital moment, which is left out here, cancels its spin. r²SCAN also puts its one empty majority-spin 4f level at or just above the Fermi level, which closes any real gap or makes it far too narrow.", "The magnetic order is undecided, since no other order was obtained on this structure."]}, "run_times": {"this_property": ["HSE06 single point with band energies (46 atoms, 12 k-points, bands at 6 k-points, spin-polarised): 71 s on 32 vCPUs (AMD EPYC).", "r²SCAN single point with independent-particle optics (46 atoms, 144 k-points, 36-point k-mesh for the optics, 404 bands, k·p interpolation between the k-points, spin-polarised): 4.2 min on 16 vCPUs (AMD EPYC).", "r²SCAN single point with independent-particle optics (46 atoms, 144 k-points, 1 k-point for the optics, 127 empty bands, spin-polarised): 6.9 min on 16 vCPUs (AMD EPYC).", "Together these used 3.6 vCPU-hours."]}}